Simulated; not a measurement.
{"formula": "CsMnCl3", "space_group": "R-3m", "property": "refractive index and optical absorption", "method": {"name": "r²SCAN+U+rVV10 by independent particles, moved to HSE06's gap, without excitons, local fields, phonons or spin–orbit coupling", "program": "dft", "known_error": "We have no test on magnets, and in our tests on 54 other crystals with direct gaps over 1.2 eV, it missed the refractive index measured below the gap by 3% on average."}, "notes": ["In a magnet one shift for all transitions is crude, and those within an ion's own shell, which colour many such crystals, are missing.", "The onsets share the error of HSE06's gap. We have no test on such salts of divalent manganese, and in our tests on ten ionic halides without moments, to which it gave 4 to 6 eV, HSE06 was 1.1 to 2.6 eV narrower than the measured band gap.", "The remaining notes are on the crystal's structure and ground state.", "In our tests on five chlorides and bromides, the gap in r²SCAN with a U was up to 1.5 eV too narrow.", "r²SCAN+U+rVV10 can choose the wrong magnetic order, or give one to a crystal that really has none."], "values": {"refractive_index_at_long_wavelengths": 1.75, "electronic_permittivity": 3.06, "refractive_index_at_589_nm": 1.77, "refractive_index_at_589_nm_by_polarisation": {"across c": 1.77, "along c": 1.78}, "birefringence_at_long_wavelengths": 0.013, "birefringence_at_589_nm": 0.015, "abbe_number": 43, "onset_of_direct_absorption_at_1_per_μm_eV": 5.37, "onset_above_band_gap_eV": 0.0, "onset_of_direct_absorption_at_10_per_μm_eV": 5.87, "direct_absorption_at_589_nm_per_μm": 0, "efficiency_of_an_ideal_solar_cell_0.5_μm_thick_by_direct_absorption_percent": 0.0}, "measured": ["Measured: refractive index 1.6971 (I, at 579.1 nm, in the basal plane).", "Measured: refractive index 1.692 (I, at 643.3 nm, in the basal plane).", "Measured: refractive index 1.7279 (I, at 546.1 nm, along c).", "Measured: refractive index 1.7186 (I, at 643.3 nm, along c).", "Measured: refractive index 1.693 (I, at 629 nm, in the basal plane)."], "structure": {"cell": {"a": 7.239, "c": 27.267}, "sites": [["Cs", "3a", 0, 0, 0], ["Cs", "6c", 0, 0, 0.2196], ["Mn", "3b", 0, 0, 0.5], ["Mn", "6c", 0, 0, 0.3844], ["Cl", "9e", 0.5, 0, 0], ["Cl", "18h", 0.1596, 0.8404, 0.5571]], "relaxed_in": "r²SCAN+U+rVV10 (U = 1.7 eV on Mn)", "starting_structure": "a measured one from the Crystallography Open Database"}, "ground_state": {"method": "r²SCAN+U+rVV10", "program": "dft", "energy_above_hull_meV_per_atom": 0, "magnetic_order": "antiferromagnetic"}, "notes_on_the_results": {"notes": ["Every transition is moved up by 0.88 eV, which makes the least direct gap 5.37 eV, as in HSE06. That is also its band gap.", "The transition across r²SCAN+U+rVV10's least direct gap is weak: its Kane energy 2|p|²/m is 0.49 eV, as a mean over polarisations (0.74 across c and 0.00 along c). That is summed over the 2 transitions within about 0.03 eV of the lowest. The first transition at that point whose mean Kane energy is 1 eV or more lies 1.13 eV higher.", "Some polarisation reaches 1 per μm at 5.37 eV, and at 5.47 eV all of them do, a spread of 0.10 eV. By axis, it is first reached at 5.37 eV across c and 5.47 eV along c.", "Up to 12 eV, the mean ε₂, smoothed, has peaks of 0.59 at 6.0 eV, 2.6 at 7.1 eV, 3.7 at 8.6 eV and 3.9 at 9.9 eV."]}, "run_times": {"this_property": ["HSE06 single point with band energies (30 atoms, 16 k-points, bands at 2 k-points, spin-polarised): 65 s on 32 vCPUs (AMD EPYC).", "r²SCAN+U+rVV10 single point with independent-particle optics, 2 runs (30 atoms, 50 k-points, spin-polarised): 48 s (1 k-point for the optics, 102 empty bands) and 35 min (177 empty bands) on 16 vCPUs (AMD EPYC).", "Together these used 10 vCPU-hours."]}}